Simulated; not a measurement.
{"formula": "CuB2O4", "space_group": "I-42d", "property": "magnetic ordering temperature, exchange couplings and magnons", "method": {"name": "r²SCAN fit to collinear orders' energies, with a classical Monte Carlo", "program": "The DFT code and UppASD 6.0.2", "known_error": "Our tests had too few crystals with such spins to give its error."}, "notes": ["These values belong to the calculated collinear order, which may well not be the real one, and another order would have others.", "The couplings are from the energies of collinear orders, with the relaxed crystal held. 20 runs were made, in cells of up to 84 atoms. The k-meshes have 12 to 24 points.", "This fit gave KCuF₃ five times its measured temperature, so with spins on Cu its temperatures may be far too high.", "The model leaves out anisotropy, which can hold a collinear order against a small gain.", "The Curie–Weiss temperature is much rougher than an ordering temperature, and can have the wrong sign where couplings compete.", "A coupling's neighbours are the number of such pairs that an atom of its first site has, on average.", "With the same couplings, quantum spins S would have mean-field and Curie–Weiss temperatures (S + 1)/S times as large as these classical ones.", "An element's sites are numbered as they come in the structure.", "The remaining notes are on the crystal's structure and ground state.", "r²SCAN can choose the wrong magnetic order, or give one to a crystal that really has none."], "caution": "Some of these results are doubtful; see the notes after them.", "structure": {"cell": {"a": 11.483, "c": 5.626}, "sites": [["Cu", "4a", 0, 0, 0], ["Cu", "8d", 0.4182, 0.25, 0.125], ["B", "8d", 0.9995, 0.25, 0.125], ["B", "16e", 0.1477, 0.6851, 0.4473], ["O", "8d", 0.2528, 0.25, 0.125], ["O", "8d", 0.5837, 0.25, 0.125], ["O", "16e", 0.0697, 0.6588, 0.2448], ["O", "16e", 0.074, 0.1879, 0.2979]], "relaxed_in": "r²SCAN", "starting_structure": "a measured one from the Crystallography Open Database"}, "values": {"curie_temperature_K": null, "mean_field_temperature_K": null, "curie_weiss_temperature_K": -10, "model_keeps_the_order": false, "magnon_bandwidth_meV": null, "mean_spins_with_what_they_induce_μB": {"Cu1": 1.0, "Cu2": 1.0}, "chief_couplings": [{"pair": "Cu2–Cu2", "distance_Å": 4.5, "neighbours": 4, "spins": "parallel", "J_meV": 0.18}, {"pair": "Cu2–Cu2", "distance_Å": 4.78, "neighbours": 2, "spins": "parallel", "J_meV": 0.25}, {"pair": "Cu2–Cu2", "distance_Å": 5.63, "neighbours": 2, "spins": "parallel", "J_meV": 0.1}, {"pair": "Cu2–Cu2", "distance_Å": 6.0, "neighbours": 4, "spins": "parallel", "J_meV": -0.15}, {"pair": "Cu2–Cu2", "distance_Å": 6.04, "neighbours": 2, "spins": "parallel", "J_meV": 0.01}, {"pair": "Cu1–Cu2", "distance_Å": 4.64, "neighbours": 4, "spins": "half opposed", "J_meV": 0.43}, {"pair": "Cu1–Cu2", "distance_Å": 5.64, "neighbours": 4, "spins": "half opposed", "J_meV": 0.22}, {"pair": "Cu1–Cu2", "distance_Å": 7.45, "neighbours": 4, "spins": "half opposed", "J_meV": -0.14}, {"pair": "Cu1–Cu1", "distance_Å": 5.63, "neighbours": 2, "spins": "parallel", "J_meV": -0.05}, {"pair": "Cu1–Cu1", "distance_Å": 5.91, "neighbours": 4, "spins": "opposed", "J_meV": -3.39}, {"pair": "Cu1–Cu1", "distance_Å": 7.13, "neighbours": 4, "spins": "opposed", "J_meV": -0.01}]}, "measured": ["The measured magnetic order is antiferromagnetic, in an incommensurate helix, at low temperature (quoted by Zvereva et al., arXiv:1912.02623, 2019).", "The measured Néel temperature is 21 K (quoted by Imasaka et al., arXiv:1804.06509, 2018).", "A real order can be non-collinear, or repeat over a longer distance than any of the few arrangements that are calculated."], "ground_state": {"method": "r²SCAN", "program": "dft", "energy_above_hull_meV_per_atom": 0, "magnetic_order": "ferrimagnetic", "kind_of_order_is_decided_in_this_method": false}, "notes_on_the_results": {"notes": ["They are fitted to E = −Σ J e·e over pairs of unit vectors, so a positive J favours parallel spins. There are 13 couplings, out to 7.5 Å, which take in those of longer bonds. Of the couplings, 2 are too small to tell from none, and taken as none. The fit misses the energies by 0.00 meV per spin, where those energies span 5.2 meV per spin.", "All of one atom's couplings add up to: Cu1 +13.5, Cu2 +0.81 meV. In such a sum each counts as positive where it favours this order. In the model, parallel spins lie 3.8 meV per spin above this order, with the structure held.", "Cooled in UppASD, the model ends in a spiral or canted state, 0.29 meV per spin below this order. That gain is 10.5% of the cooled state's energy. In that state the Cu2–Cu2 pairs at 4.50 Å that are parallel in this order have a mean cosine of −0.96, and the Cu1–Cu2 pairs at 4.64 Å that are opposed in this order have a mean cosine of +0.65.", "In a classical Monte Carlo (UppASD) the cooled state orders at 32 K, against 52 K in mean field. Since that state isn't the collinear order that was calculated, neither of its temperatures is given as a value. In a ferrimagnet the Curie–Weiss temperature describes only the susceptibility far above the transition, and says little about the transition itself.", "The remaining notes are on the crystal's structure and ground state.", "The magnetic order is undecided, since the lowest states are too close to rank with confidence.", "The gap depends on the order: in r²SCAN and on the same k-points, another state, with opposed spins and no net moment, has a gap that is 0.13 eV wider.", "Without a U, the gap in r²SCAN of a compound with moments on an open d shell can be several times too narrow."]}, "run_times": {"this_property": ["r²SCAN single point, 4 runs (42 atoms, 24 k-points, spin-polarised): 36 to 47 s each on 4 vCPUs (AMD EPYC), summing to 2.7 min.", "r²SCAN single point, 16 runs (spin-polarised): from 12 s (42 atoms, 24 k-points) to 59 s (84 atoms, 12 k-points) on 16 vCPUs (AMD EPYC), summing to 9.0 min.", "UppASD, classical Heisenberg Monte Carlo temperature scan with the model's ground state (6 spins and 62 couplings per cell, supercells of some thousands of spins): 90 s on 16 vCPUs (AMD EPYC).", "Together these used 3.0 vCPU-hours."]}}